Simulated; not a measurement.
{"formula": "Y2Be2FeSi2O10", "space_group": "P2_1/c", "property": "phonon spectrum", "method": {"name": "harmonic phonons by finite displacements in r²SCAN+U", "program": "The DFT code for the forces and phonopy 4.13 for the interpolation, with our own scripts for the force constants and sums", "known_error": "In our tests of r²SCAN on magnetic insulators, mostly with a U, the highest optical frequency at Γ, without any longitudinal shift, was typically 1% from the measured one and at worst 35% (17 crystals), and the entropy, which lacks the spins' part, up to 22% too low (4)."}, "notes": ["The force constants are from frozen waves at 8 distinct wavevectors, on a superlattice that is at least 9 Å across.", "The LO–TO splitting is from Born charges and ε∞ found by perturbation theory with PBEsol+U, on the crystal as relaxed in PBEsol+U, with a U of 3.5 eV on Fe, so the longitudinal modes and the highest frequency are less sure than the rest.", "The optical frequencies at Γ are without the shift of the longitudinal modes.", "On a superlattice under 10 Å across the displacements may be off by 5% or more, since it has few of the long waves on which they rest.", "The sums over the modes are given whether or not the crystal survives to each temperature, and leave out anharmonicity, thermal expansion and the spins' part.", "An instability between the calculated wavevectors could be missed, as could a weak one to a uniform strain.", "The Debye temperature is that of a Debye spectrum with the same mean frequency, and can lie far from the usual one, which rests on the sound waves.", "The dispersion's lines are in the reciprocal axes of the conventional cell, and run from Γ up to the wave that doubles the primitive cell. A point with * is interpolated, which is least sure for the lowest branches, and can make a real mode imaginary. At ζ = 0 the longitudinal modes have their shift for that direction. On a superlattice under 10 Å across, a low mode with * can be off by half or more, as one was in our test of HfVGe. Only the lowest and the highest modes are listed, and … stands for the rest.", "Wavevectors q are in the reciprocal axes of the conventional cell.", "The remaining notes are on the crystal's structure and ground state.", "In our tests on oxides, the gap in r²SCAN with a U missed measured ones by 0.5 eV on average, and was about as often too wide as too narrow.", "r²SCAN+U can choose the wrong magnetic order, or give one to a crystal that really has none."], "caution": "The crystal's structure or ground state is in some doubt; see the notes after the results.", "values": {"has_imaginary_modes": false, "highest_frequency_cm-1": 1105, "optical_frequencies_at_gamma_cm-1": [100, 129, 132, 137, 139, 143, 149, 172, 177, 179, 188, 196, 199, 205, 206, 209, 213, 218, 224, 225, 236, 238, 249, 251, 259, 271, 272, 273, 276, 296, 298, 300, 309, 311, 312, 314, 339, 343, 344, 349, 365, 371, 378, 381, 382, 400, 413, 413, 426, 431, 431, 440, 447, 453, 455, 477, 483, 500, 503, 510, 516, 521, 528, 531, 566, 572, 591, 625, 628, 634, 646, 701, 717, 728, 729, 732, 743, 760, 763, 826, 828, 833, 844, 879, 885, 898, 903, 906, 910, 912, 919, 932, 933, 950, 987, 991, 997, 997, 1024], "highest_longitudinal_frequency_at_gamma_cm-1": 1093, "frequencies_at_zone_boundary_cm-1": {"q = (0, 0, 1/2)": [72, 72, 76, 76, 120, 120, 141, 141, 151, 151, 162, 162, 166, 166, 194, 194, 208, 208, 213, 213, 236, 236, 239, 239, 246, 246, 262, 262, 268, 268, 286, 286, 301, 301, 304, 304, 306, 306, 315, 315, 347, 347, 352, 352, 370, 370, 399, 399, 411, 411, 417, 417, 426, 426, 439, 439, 461, 461, 481, 481, 508, 508, 512, 512, 544, 544, 563, 563, 588, 588, 630, 630, 634, 634, 705, 705, 739, 739, 744, 744, 767, 767, 826, 826, 840, 840, 883, 883, 897, 897, 909, 909, 926, 926, 944, 944, 985, 985, 997, 997, 1021, 1021], "q = (0, 1/2, 0)": [81, 81, 97, 97, 132, 132, 139, 139, 148, 148, 159, 159, 160, 160, 201, 201, 205, 205, 221, 221, 226, 226, 236, 236, 250, 250, 256, 256, 277, 277, 285, 285, 292, 292, 304, 304, 313, 313, 332, 332, 347, 347, 363, 363, 378, 378, 386, 386, 399, 399, 404, 404, 422, 422, 439, 439, 459, 459, 503, 503, 505, 505, 524, 524, 537, 537, 557, 557, 564, 564, 626, 626, 639, 639, 724, 724, 731, 731, 748, 748, 756, 756, 827, 827, 838, 838, 886, 886, 904, 904, 912, 912, 921, 921, 940, 940, 987, 987, 995, 995, 1015, 1015], "q = (0, 1/2, 1/2)": [95, 95, 109, 109, 120, 120, 121, 121, 157, 157, 158, 158, 163, 163, 183, 183, 203, 203, 223, 223, 237, 237, 246, 246, 251, 251, 260, 260, 277, 277, 280, 280, 290, 290, 305, 305, 310, 310, 330, 330, 349, 349, 357, 357, 376, 376, 379, 379, 400, 400, 415, 415, 428, 428, 440, 440, 452, 452, 495, 495, 503, 503, 529, 529, 532, 532, 565, 565, 572, 572, 628, 628, 632, 632, 725, 725, 741, 741, 742, 742, 752, 752, 829, 829, 837, 837, 889, 889, 896, 896, 908, 908, 924, 924, 948, 948, 978, 978, 1007, 1007, 1009, 1009], "q = (1/2, 1/2, 0)": [115, 115, 135, 135, 145, 145, 151, 151, 157, 157, 172, 172, 175, 175, 180, 180, 202, 202, 203, 203, 212, 212, 222, 222, 247, 247, 255, 255, 262, 262, 269, 269, 273, 273, 297, 297, 311, 311, 332, 332, 345, 345, 360, 360, 370, 370, 378, 378, 398, 398, 425, 425, 426, 426, 442, 442, 446, 446, 481, 481, 515, 515, 527, 527, 537, 537, 558, 558, 565, 565, 613, 613, 634, 634, 704, 704, 731, 731, 749, 749, 756, 756, 854, 854, 872, 872, 887, 887, 900, 900, 910, 910, 913, 913, 927, 927, 968, 968, 994, 994, 1051, 1051], "q = (1/2, 0, 0)": [117, 118, 127, 135, 142, 144, 148, 148, 148, 160, 161, 168, 170, 176, 176, 180, 185, 195, 199, 213, 220, 226, 228, 230, 238, 240, 241, 260, 262, 266, 271, 275, 283, 286, 296, 300, 303, 312, 317, 337, 346, 352, 358, 371, 373, 378, 381, 391, 396, 396, 411, 423, 430, 436, 436, 443, 448, 453, 460, 491, 504, 513, 521, 525, 536, 540, 542, 566, 567, 569, 603, 626, 639, 640, 701, 708, 712, 738, 742, 742, 760, 763, 859, 862, 863, 882, 882, 886, 892, 894, 903, 906, 911, 915, 916, 950, 951, 982, 986, 1003, 1014, 1105], "q = (1/2, 0, 1/2)": [119, 119, 134, 134, 143, 143, 147, 147, 162, 162, 166, 166, 171, 171, 182, 182, 196, 196, 203, 203, 216, 216, 231, 231, 242, 242, 252, 252, 262, 262, 272, 272, 289, 289, 295, 295, 309, 309, 320, 320, 338, 338, 355, 355, 377, 377, 398, 398, 405, 405, 418, 418, 432, 432, 438, 438, 447, 447, 471, 471, 503, 503, 524, 524, 538, 538, 548, 548, 581, 581, 620, 620, 634, 634, 703, 703, 725, 725, 749, 749, 757, 757, 853, 853, 876, 876, 886, 886, 891, 891, 908, 908, 911, 911, 940, 940, 957, 957, 993, 993, 1065, 1065], "q = (1/2, 1/2, 1/2)": [126, 126, 129, 129, 136, 136, 156, 156, 167, 167, 169, 169, 172, 172, 178, 178, 193, 193, 194, 194, 220, 220, 237, 237, 245, 245, 257, 257, 266, 266, 269, 269, 274, 274, 302, 302, 305, 305, 324, 324, 333, 333, 359, 359, 378, 378, 379, 379, 409, 409, 420, 420, 428, 428, 436, 436, 452, 452, 472, 472, 498, 498, 533, 533, 540, 540, 568, 568, 573, 573, 618, 618, 623, 623, 705, 705, 736, 736, 741, 741, 756, 756, 855, 855, 873, 873, 889, 889, 898, 898, 903, 903, 911, 911, 948, 948, 948, 948, 1013, 1013, 1038, 1038]}, "dispersion_cm-1": {"(ζ, 0, 0)": {"ζ = 0": [0, 0, 0, 100, 129, 132, 137, 139, 143, 149, 174, 177, 180, 188, 196, 199, 205, "…", 950, 991, 997, 997, 1024, 1092], "ζ = 1/4*": [72, 77, 112, 128, 133, 141, 142, 143, 144, 156, 162, 169, 176, 179, 189, "…", 989, 991, 994, 1020, 1099], "ζ = 1/2": [117, 118, 127, 135, 142, 144, 148, 148, 149, 160, 161, 168, 170, 176, 176, "…", 982, 986, 1003, 1014, 1105]}, "(0, ζ, 0)": {"ζ = 0": [0, 0, 0, 102, 129, 132, 137, 139, 143, 150, 172, 177, 179, 188, 197, 205, 206, "…", 987, 988, 991, 997, 997, 1025], "ζ = 1/4*": [46, 52, 82, 96, 126, 132, 136, 139, 139, 152, 164, 167, 173, 175, 201, "…", 986, 990, 994, 994, 1003, 1023], "ζ = 1/2": [81, 81, 97, 97, 131, 131, 139, 139, 148, 148, 159, 159, 160, 160, 201, 201, 205, 205, 221, 221, 226, 226, 236, 236, 250, 250, 256, 256, 277, 277, "…", 921, 921, 940, 940, 987, 987, 995, 995, 1015, 1015]}, "(0, 0, ζ)": {"ζ = 0": [0, 0, 0, 100, 129, 132, 137, 139, 143, 149, 172, 177, 182, 188, 196, 199, 205, "…", 982, 991, 997, 997, 1007, 1024], "ζ = 1/4*": [38, 38, 70, 100, 107, 123, 138, 145, 150, 156, 161, 171, 178, 180, 193, "…", 988, 997, 997, 1012, 1024], "ζ = 1/2": [72, 72, 76, 76, 120, 120, 141, 141, 151, 151, 162, 162, 166, 166, 194, 194, 208, 208, 213, 213, 236, 236, 239, 239, 246, 246, 262, 262, 268, 268, "…", 926, 926, 944, 944, 985, 985, 997, 997, 1021, 1021]}}, "density_of_states": {"bin_width_cm-1": 100, "percent_of_modes": [1, 15, 17, 14, 12, 9, 4, 8, 7, 9, 3, 0]}, "mean_frequency_cm-1": 481, "mean_frequency_by_element_cm-1": {"Y": 180, "Be": 696, "Fe": 210, "Si": 593, "O": 503}, "debye_temperature_of_the_mean_frequency_K": 923, "widest_gap_cm-1": 51, "branch_groups": [{"branches": 70, "range_cm-1": [0, 595], "kinetic_energy_percent": {"O": 61, "Y": 17}}, {"branches": 4, "range_cm-1": [602, 648], "kinetic_energy_percent": {"O": 89}}, {"branches": 8, "range_cm-1": [699, 777], "kinetic_energy_percent": {"Be": 69, "O": 26}}, {"branches": 20, "range_cm-1": [825, 1105], "kinetic_energy_percent": {"O": 59, "Si": 23, "Be": 18}}], "zero_point_energy_meV_per_atom": 89.5, "vibrational_free_energy_meV_per_atom": {"50 K": 89, "100 K": 89, "200 K": 83, "298 K": 71, "600 K": 4, "1000 K": -137}, "vibrational_entropy_J_per_K_mol_atoms": {"50 K": 0.5, "100 K": 2.6, "200 K": 8.6, "298 K": 14.2, "600 K": 27.8, "1000 K": 39.5}, "isochoric_heat_capacity_J_per_K_mol_atoms": {"50 K": 1.4, "100 K": 5.4, "200 K": 12.0, "298 K": 16.3, "600 K": 21.8, "1000 K": 23.7}, "isochoric_specific_heat_at_298_K_J_per_g_K": 0.591, "mean_on_site_force_constant_N_per_m": {"Y": 207, "Be": 278, "Fe": 175, "Si": 740, "O": 299}, "rms_displacement_along_one_axis_at_298_K_Å": {"Y": 0.063, "Be": 0.069, "Fe": 0.069, "Si": 0.056, "O": 0.072}, "rms_displacement_along_one_axis_at_0_K_Å": {"Y": 0.035, "Be": 0.057, "Fe": 0.041, "Si": 0.039, "O": 0.053}, "rms_displacement_by_axis_at_298_K_Å": {"Y": {"a": 0.065, "b": 0.064, "c": 0.061}, "Be": {"a": 0.067, "b": 0.073, "c": 0.069}, "Fe": {"a": 0.067, "b": 0.076, "c": 0.063}, "Si": {"a": 0.056, "b": 0.057, "c": 0.055}, "O": {"a": 0.069, "b": 0.077, "c": 0.07}}}, "structure": {"cell": {"a": 4.747, "b": 7.499, "c": 9.944, "beta": 90.61}, "sites": [["Y", "4e", 0.0011, 0.1071, 0.6714], ["Be", "4e", 0.4648, 0.5867, 0.3346], ["Fe", "2a", 0, 0, 0], ["Si", "4e", 0.4814, 0.2201, 0.4222], ["O", "4e", 0.2013, 0.0874, 0.1674], ["O", "4e", 0.2389, 0.0851, 0.4706], ["O", "4e", 0.3079, 0.6521, 0.1954], ["O", "4e", 0.3143, 0.1073, 0.8579], ["O", "4e", 0.324, 0.7133, 0.4506]], "relaxed_in": "r²SCAN+U (U = 2.5 eV on Fe)", "starting_structure": "a calculated one from the Materials Project"}, "ground_state": {"method": "r²SCAN+U", "program": "dft", "energy_above_hull_meV_per_atom": 0, "magnetic_order": "antiferromagnetic", "kind_of_order_is_decided_in_this_method": false}, "notes_on_the_results": {"notes": ["The zone's boundary is listed only where a wave doubles the cell. The softest mode there has 51% of its kinetic energy on Y, 27% on O and 10% on Fe. Y moves furthest.", "The forces are those of its calculated antiferromagnetic order at 0 K.", "The remaining notes are on the crystal's structure and ground state.", "The magnetic order is undecided, since the lowest states are too close to rank with confidence.", "The gap depends on the order: in r²SCAN+U and on the same k-points, another state, with a net moment of 4.0 μB per formula unit, has a gap that is 0.09 eV narrower."]}, "run_times": {"this_property": ["r²SCAN+U single point, 240 runs (spin-polarised): from 22 s (34 atoms, 32 k-points) to 72 s (68 atoms, 16 k-points) on 16 vCPUs (AMD EPYC), summing to 3.3 h.", "PBEsol+U single point, 3 runs (34 atoms, spin-polarised): from 11 s (30 k-points) to 34 s (108 k-points) on 16 vCPUs (AMD EPYC), summing to 58 s.", "PBEsol+U search for the lowest filling of the orbitals (34 atoms, 12 k-points, spin-polarised, light settings): 54 s on 4 vCPUs (AMD EPYC).", "PBEsol+U relaxation (34 atoms, 30 k-points, spin-polarised, 6 steps): 26 s on 16 vCPUs (AMD EPYC).", "PBEsol+U single point with band energies, 2 runs (34 atoms, 108 k-points, spin-polarised): 28 s (bands at 14 k-points) and 48 s (bands at 104 k-points) on 16 vCPUs (AMD EPYC).", "PBEsol+U DFPT permittivity and Born charges with their ground state (34 atoms, 30 k-points, further k-points of its own for the field's response, spin-polarised): 87 s on 16 vCPUs (AMD EPYC).", "phonopy, phonon spectrum and thermal properties from given force constants (34 atoms): 15 s on 4 vCPUs (AMD EPYC).", "phonopy, phonon density of states from given force constants (34 atoms): 6 s on 4 vCPUs (AMD EPYC).", "phonopy, phonon dispersion from given force constants (34 atoms): 3 s on 4 vCPUs (AMD EPYC).", "Together these used 53 vCPU-hours."]}}